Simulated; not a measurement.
{"formula": "Na4Sn4(C2O4)3F6", "space_group": "P-1", "property": "Bader charges", "method": {"name": "r²SCAN, with Bader's analysis of the density", "program": "our DFT code", "known_error": "In our tests on over 100 crystals, our DFT code's and VASP's mean charges of an element differed by 0.01 e in the median, and by about 0.3 e at most, in perchlorates, where our DFT code's match a calculation with all the electrons."}, "notes": ["Sites are numbered by element in the order of the structure's list, and are given only where an element's atoms differ by 0.05 e or more.", "A Bader charge is not an oxidation state: in a salt it's usually smaller, and in an alloy it also counts how the atoms share the space.", "Our own script averages the atoms' charges, and gives any maximum of the density on a bond between two like atoms of a non-metal or metalloid to those atoms.", "The values leave out spin–orbit coupling.", "The remaining notes are on the crystal's structure and ground state.", "The gap in r²SCAN is typically 20 to 30% too narrow, by our tests."], "values": {"mean_charges_e": {"Na": 0.91, "Sn": 1.5, "C": 1.75, "O": -1.27, "F": -0.81}, "charges_of_unlike_sites_e": {"Sn1": 1.48, "Sn2": 1.53}, "mean_basin_volumes_Å3": {"Na": 8.7, "Sn": 22.8, "C": 4.7, "O": 15.7, "F": 16.5}}, "structure": {"cell": {"a": 5.979, "b": 8.754, "c": 9.195, "alpha": 68.66, "beta": 81.16, "gamma": 83.06}, "sites": [["Na", "2i", 0.1471, 0.2584, 0.129], ["Na", "2i", 0.2815, 0.9498, 0.9295], ["Sn", "2i", 0.1512, 0.4276, 0.6889], ["Sn", "2i", 0.1723, 0.8586, 0.3695], ["C", "2i", 0.4041, 0.5023, 0.2209], ["C", "2i", 0.4038, 0.6038, 0.8393], ["C", "2i", 0.4164, 0.0774, 0.483], ["O", "2i", 0.2057, 0.4792, 0.2104], ["O", "2i", 0.2019, 0.578, 0.8286], ["O", "2i", 0.2483, 0.0791, 0.4133], ["O", "2i", 0.4575, 0.1897, 0.5252], ["O", "2i", 0.4639, 0.6026, 0.274], ["O", "2i", 0.4548, 0.7025, 0.8941], ["F", "2i", 0.0663, 0.9588, 0.7512], ["F", "2i", 0.1108, 0.2253, 0.8946], ["F", "2i", 0.3644, 0.9645, 0.1568]], "relaxed_in": "r²SCAN", "starting_structure": "a measured one from the Crystallography Open Database"}, "ground_state": {"method": "r²SCAN", "program": "our DFT code", "energy_above_hull_meV_per_atom": 114, "magnetic_order": "none"}, "run_times": {"this_property": ["Our DFT code, r²SCAN single point with Bader charges (32 atoms, 96 k-points): 25 s on 16 vCPUs (AMD EPYC)."]}}